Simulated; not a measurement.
{"formula": "CsAcMnS4", "space_group": "P2_1/m", "property": "magnetic ground state among collinear orders", "method": {"name": "r²SCAN+rVV10", "program": "dft", "known_error": "On insulators without a U in our tests, it told rightly whether a magnet has a net moment or is an antiferromagnet in 124 of 135, missed measured ordered moments by 0.4 μB on average, and gave an order to 9 of 22 that really have none."}, "notes": ["The moments are spins alone, and a site's is that within a sphere whose radius is about 0.4 of its atom's shortest bond.", "A label such as S3 counts that element's sites, in the structure's order.", "The values with spin–orbit coupling rest on a further run, with no atom moved and the spins started along c. All the others leave it out.", "Without a U, the gap in r²SCAN+rVV10 of a compound with moments on an open d shell can be several times too narrow."], "caution": "Some of these results are doubtful; see the notes after them.", "values": {"magnetic_order": "antiferromagnetic", "kind_of_order_is_decided_in_this_method": true, "net_moment_μB_per_formula_unit": 0.0, "site_moments_μB": {"Mn": [2.7, -2.7], "S3": [0.03, -0.03]}, "with_spin_orbit": {"sizes_of_spin_moments_μB": {"Mn": 2.69}}, "without_it_on_the_same_k_points": {"sizes_of_spin_moments_μB": {"Mn": 2.7}}, "list_of_orders": [{"order": "the ground state's order (spins opposed in half of the Mn–Mn pairs at 5.65 Å, half at 6.06 Å, all at 6.51 Å, half at 6.55 Å and all at 7.00 Å)", "energy_meV_per_magnetic_atom": -14.1}, {"order": "spins opposed in all of the Mn–Mn pairs at 5.65 Å, none at 6.06 Å, none at 6.51 Å, none at 6.55 Å and all at 7.00 Å", "energy_meV_per_magnetic_atom": -10.2}, {"order": "spins opposed in all of the Mn–Mn pairs at 5.65 Å, none at 6.06 Å, none at 6.51 Å, all at 6.55 Å and all at 7.00 Å", "energy_meV_per_magnetic_atom": -9.8}, {"order": "spins opposed in none of the Mn–Mn pairs at 5.65 Å, all at 6.06 Å, none at 6.51 Å, none at 6.55 Å and all at 7.00 Å", "energy_meV_per_magnetic_atom": -5.8}, {"order": "parallel spins", "energy_meV_per_magnetic_atom": 0}]}, "structure": {"cell": {"a": 7, "b": 6.493, "c": 9.385, "beta": 107.18}, "sites": [["Cs", "2e", 0.2171, 0.25, 0.4355], ["Mn", "2e", 0.7008, 0.25, 0.8102], ["Ac", "2e", 0.2586, 0.25, 0.9541], ["S", "2e", 0.8775, 0.25, 0.0455], ["S", "2e", 0.9154, 0.25, 0.6834], ["S", "4f", 0.4852, 0.0007, 0.7814]], "relaxed_in": "r²SCAN+rVV10", "starting_structure": "a calculated one from the Alexandria database"}, "ground_state": {"method": "r²SCAN+rVV10", "program": "dft", "energy_above_hull_meV_per_atom": 96}, "notes_on_the_results": {"notes": ["By their coarse meshes of k-points, the list's energies can be several meV off.", "Spins are opposed in half of the Mn–Mn pairs at 5.65 Å and in half at 6.09 Å. The spins form alternating (110) layers, 4.7 Å apart.", "This is the lowest state found from 11 collinear starts. The list's distances and energies, per Mn, are from rougher runs with fewer k-points, on the structure relaxed from parallel spins. With the two compared states relaxed and with the full k-points, this state lies 15.1 meV per Mn below parallel spins. The list leaves out further states, from −5.6 up."]}}